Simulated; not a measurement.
{"formula": "La3Ge6N11", "space_group": "P4bm", "property": "refractive index and optical absorption", "method": {"name": "r²SCAN by independent particles, moved to HSE06's gap, without excitons, local fields, phonons or spin–orbit coupling", "program": "dft", "known_error": "In our tests on 54 crystals with direct gaps over 1.2 eV, it missed the refractive index measured below the gap by 3% on average, while Abbe numbers were about a quarter too high, and absorption near the edge was often only half the measured."}, "notes": ["r²SCAN misplaces the f levels of La, so the transitions from or to them are unreliable.", "The remaining notes are on the crystal's structure and ground state.", "The gap in r²SCAN is typically 20 to 30% too narrow, by our tests."], "values": {"refractive_index_at_long_wavelengths": 2.27, "electronic_permittivity": 5.16, "refractive_index_at_589_nm": 2.34, "refractive_index_at_589_nm_by_polarisation": {"across c": 2.36, "along c": 2.31}, "birefringence_at_long_wavelengths": 0.041, "birefringence_at_589_nm": 0.045, "abbe_number": 25, "onset_of_direct_absorption_at_1_per_μm_eV": 4.52, "onset_above_band_gap_eV": 0.26, "onset_of_direct_absorption_at_10_per_μm_eV": 4.8, "direct_absorption_at_589_nm_per_μm": 0, "efficiency_of_an_ideal_solar_cell_0.5_μm_thick_by_direct_absorption_percent": 0.0}, "structure": {"cell": {"a": 10.536, "c": 5.115}, "sites": [["La", "2a", 0, 0, 0], ["La", "4c", 0.1797, 0.6797, 0.0108], ["Ge", "4c", 0.3811, 0.8811, 0.063], ["Ge", "8d", 0.079, 0.2084, 0.547], ["N", "2b", 0.5, 0, 0.1143], ["N", "4c", 0.3487, 0.8487, 0.7108], ["N", "8d", 0.0788, 0.2214, 0.1877], ["N", "8d", 0.0804, 0.8177, 0.678]], "relaxed_in": "r²SCAN", "starting_structure": "a guess, made by putting other elements into another crystal's structure, and relaxing or resizing it with learned potentials"}, "ground_state": {"method": "r²SCAN", "program": "dft", "energy_above_hull_meV_per_atom": 0, "magnetic_order": "none"}, "notes_on_the_results": {"notes": ["Every transition is moved up by 0.84 eV, which makes the least direct gap 4.28 eV, as in HSE06. The band gap in HSE06 is 4.25 eV, and without phonons nothing is absorbed between the two.", "The transition across r²SCAN's least direct gap, at Z, is weak: its Kane energy 2|p|²/m is 0.01 eV, as a mean over polarisations (0.00 across c and 0.03 along c). The first transition at that point whose mean Kane energy is 1 eV or more lies 0.66 eV higher.", "Some polarisation reaches 1 per μm at 4.46 eV, and at 4.58 eV all of them do, a spread of 0.12 eV. By axis, it is first reached at 4.58 eV across c and 4.46 eV along c.", "Up to 11 eV, the mean ε₂, smoothed by 0.1 eV, has a peak of 7.6 at 7.1 eV.", "The onsets share the error of HSE06's gap. In our tests on crystals other than halides to which it gave 4 to 6 eV, HSE06 missed 14 measured band gaps by 0.4 eV on average, nearly always too narrow, and 28 edges of absorption by as much, either way."]}, "run_times": {"this_property": ["HSE06 single point with band energies (40 atoms, 8 k-points, bands at 2 k-points): 32 s on 16 vCPUs (AMD EPYC).", "r²SCAN single point with independent-particle optics (40 atoms, 32 k-points, 365 bands, k·p interpolation between the k-points): 5.0 min on 4 vCPUs (AMD EPYC).", "r²SCAN single point with independent-particle optics (40 atoms, 32 k-points, 1 k-point for the optics, 135 empty bands): 86 s on 4 vCPUs (AMD EPYC).", "Together these used 34 vCPU-minutes."]}}